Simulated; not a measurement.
{"formula": "ScGaS3", "space_group": "Pnma", "property": "band gap under pressure", "method": {"name": "r²SCAN, from cells of slightly less and more volume with the shape and atoms relaxed, at 0 K", "program": "dft", "known_error": "In our tests of r²SCAN on nine mostly stiff crystals without moments, the gap's dE/d ln V was on average 1.0 eV from the measured one and its dE/dP 7 meV per GPa, though a soft crystal's error per GPa can be many times that."}, "notes": ["The remaining notes are on the crystal's structure and ground state.", "The gap in r²SCAN is typically 20 to 30% too narrow, by our tests."], "caution": "Some of these results are doubtful; see the notes after them.", "values": {"gap_slope_with_pressure_meV_per_GPa": 16.3, "gap_slope_with_log_volume_eV": -0.59, "least_direct_gap_slope_with_log_volume_eV": 1.03, "hydrostatic_bulk_modulus_GPa": 36.1}, "structure": {"cell": {"a": 10.079, "b": 3.709, "c": 12.347}, "sites": [["Sc", "4c", 0.103, 0.25, 0.1149], ["Ga", "4c", 0.2689, 0.25, 0.7997], ["S", "4c", 0.0817, 0.25, 0.9017], ["S", "4c", 0.0995, 0.25, 0.3269], ["S", "4c", 0.2278, 0.25, 0.6181]], "relaxed_in": "r²SCAN", "starting_structure": "a guess, made by putting other elements into another crystal's structure, and relaxing or resizing it with learned potentials"}, "ground_state": {"method": "r²SCAN", "program": "dft", "energy_above_hull_meV_per_atom": 3, "band_gap_eV": 2.29, "magnetic_order": "none"}, "notes_on_the_results": {"notes": ["With 2% less and more volume (steps of 0.02 in ln V), and the shape and atoms relaxed, the pressure changes by +0.76 and −0.68 GPa, which is a bulk modulus of 36.1 GPa. Each 1% of volume changes a by 0.50%, b by 0.20% and c by 0.29%.", "The r²SCAN gap changes by +11 meV when squeezed and by −12 meV when stretched, so dE/d ln V is −0.59 eV and dE/dP is 16.3 meV per GPa.", "The least direct gap changes by −22 meV when squeezed and by +20 meV when stretched, so its dE/d ln V is 1.03 eV and its dE/dP is −28.6 meV per GPa.", "A slope of under 1 eV in the volume is within the method's error, so even its sign is unsure."]}, "run_times": {"this_property": ["r²SCAN relaxation in a fixed cell, 8 runs (20 atoms, 80 k-points): from 13 s (2 steps) to 35 s (6 steps) on 16 vCPUs (AMD EPYC), summing to 3.1 min.", "r²SCAN single point with band energies, 3 runs (20 atoms, 20 k-points, bands at 29 k-points): 8 to 12 s each on 16 vCPUs (AMD EPYC), summing to 29 s.", "Together these used 58 vCPU-minutes."]}}